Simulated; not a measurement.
{"formula": "BaLa2Se4", "space_group": "I-42d", "property": "relaxed structure and formation energy", "method": {"name": "r²SCAN+rVV10", "program": "dft", "known_error": "On compounds with a large volume per atom in our tests, it missed measured formation enthalpies by 0.06 eV per atom and volumes by 1.7% on average. Its competing phases and elements may have used any of our builds. Put on one zero, their energies agreed within 0.13 meV per atom in nine of ten, but about one magnetic run in fifty ended in another state."}, "notes": ["A learned potential took the relaxation's first steps, and DFT finished it. No distortion of lower symmetry was looked for, except any that an order of spins or orbitals brings, so the crystal may be unstable against one.", "The hull is built from a list of measured and predicted phases of these elements, in the same method. Most of those were relaxed by a learned potential and then loosely by DFT, which in a few left the potential's cell as it was.", "The formation energy is relative to bcc Ba, double hcp La and trigonal Se.", "The relaxed crystal is itself among the listed phases, one from the Materials Project.", "The gap in r²SCAN+rVV10 is typically 20 to 30% too narrow, by our tests."], "structure": {"cell": {"a": 9.277, "c": 9.211}, "sites": [["Ba", "4a", 0, 0, 0], ["La", "8d", 0.373, 0.25, 0.125], ["Se", "16e", 0.0775, 0.1694, 0.3107]], "relaxed_in": "r²SCAN+rVV10", "before_relaxation": {"source": "a calculated one from the Materials Project", "space_group": "I-42d", "cell": {"a": 9.339, "c": 9.271}, "sites": [["Ba", "4a", 0, 0, 0], ["La", "8d", 0.3739, 0.25, 0.125], ["Se", "16e", 0.0771, 0.1697, 0.3123]]}}, "values": {"formation_energy_eV_per_atom": -2.383, "energy_above_hull_meV_per_atom": 0, "cohesive_energy_eV_per_atom": 5.45, "band_gap_eV": 2.16, "gap_is_direct": false, "least_direct_gap_eV": 2.19, "density_g_per_cm3": 6.13, "volume_Å3_per_atom": 28.31, "magnetic_order": "none", "dimensions_of_bonding": 3, "is_polar": false, "nearest_neighbours_Å": {"La–Se": 3.02, "Ba–Se": 3.2}, "neighbours": {"Ba": "8 Se (4 at 3.20 and 4 at 3.34 Å)", "La": "8 Se at 3.02 to 3.32 Å", "Se": "4 La at 3.02 to 3.32 Å and 2 Ba at 3.20 and 3.34 Å"}, "lowest_mixture_of_other_formulas": [{"formula": "Ba2La2Se5", "space_group": "Cmce", "share_of_atoms": 0.643, "formation_energy_eV_per_atom": -2.38, "structure_is_from": "Alexandria"}, {"formula": "La2Se3", "space_group": "Pnma", "share_of_atoms": 0.357, "formation_energy_eV_per_atom": -2.356, "structure_is_by_analogy": true}], "energy_above_that_mixture_meV_per_atom": -11}, "notes_on_the_results": {"notes": ["Through its 8 Se, Ba shares faces with 8 La, edges with 4 Ba, and corners with 8 La. Through its 8 Se, La shares faces with 4 Ba and 4 La, edges with 4 La, and corners with 4 Ba and 4 La.", "Another structure of this formula, one built by analogy with a form of BaSm₂Se₄, in space group Pnma, lies 6 meV per atom above the crystal.", "No moments survive from a start with parallel spins.", "The band gap is indirect, from the zone-boundary point k = (1, 0, 0) to Γ. The least direct gap lies at Γ. Here k is in the reciprocal axes of the conventional cell."]}, "run_times": {"relaxation_and_ground_state": ["The learned potential PET-MAD, first guess at the structure, which DFT may not use (14 atoms): 8 s on 4 vCPUs (AMD EPYC).", "r²SCAN+rVV10 single point, 2 runs (14 atoms): 24 s (3×3×3 k-mesh, spin-polarised) and 25 s (5×5×5 k-mesh) on 4 vCPUs (AMD EPYC).", "r²SCAN+rVV10 relaxation (14 atoms, 3×3×3 k-mesh, 5 steps): 28 s on 4 vCPUs (AMD EPYC).", "r²SCAN+rVV10 single point with band energies (14 atoms, 3×3×3 k-mesh, bands at 38 k-points): 18 s on 16 vCPUs (AMD EPYC).", "r²SCAN+rVV10 single point with band energies (14 atoms, 3×3×3 k-mesh, bands at 12 k-points): 25 s on 4 vCPUs (AMD EPYC).", "Together these used 12 vCPU-minutes."]}}